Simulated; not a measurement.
{"formula": "CsMnTiBr6", "space_group": "C2", "property": "relaxed structure and formation energy", "method": {"name": "r²SCAN+U+rVV10 (U = 1.7 eV on Mn and 1.4 eV on Ti)", "program": "dft", "known_error": "On oxides and halides with a U in our tests, it missed measured formation enthalpies by 0.03 eV per atom and volumes by 2% on average. Its competing phases and elements may have used any of our builds. Put on one zero, their energies agreed within 0.13 meV per atom in nine of ten, but about one magnetic run in fifty ended in another state."}, "notes": ["A learned potential took the relaxation's first steps, and DFT finished it. No distortion of lower symmetry was looked for, except any that an order of spins or orbitals brings, so the crystal may be unstable against one.", "The hull is built from a list of measured and predicted phases of these elements, in the same method. Most of those were relaxed by a learned potential and then loosely by DFT, which in a few left the potential's cell as it was.", "The energies of the metals with a U, and of O₂, F₂ and Cl₂, each have a shift that is fitted to measured formation enthalpies.", "A label such as Br1 counts that element's sites, in the structure's order.", "The crystal's structure is within 0.1 Å of space group P312.", "The formation energy is relative to bcc Cs, Mn's fitted energy, Ti's fitted energy and solid Br₂.", "Our list of phases has no other structure of this formula, so none was compared.", "In our tests on five chlorides and bromides, the gap in r²SCAN with a U was up to 1.5 eV too narrow.", "r²SCAN+U+rVV10 can choose the wrong magnetic order, or give one to a crystal that really has none.", "With a U, an order of the d orbitals can distort a crystal far more than it really does."], "caution": "Some of these results are doubtful; see the notes after them.", "structure": {"cell": {"a": 6.828, "b": 11.779, "c": 8.095, "beta": 90.37}, "sites": [["Cs", "2a", 0, 0, 0], ["Mn", "2b", 0, 0.6698, 0.5], ["Ti", "2b", 0, 0.3328, 0.5], ["Br", "4c", 0.1355, 0.4959, 0.6841], ["Br", "4c", 0.1761, 0.185, 0.6851], ["Br", "4c", 0.1923, 0.8178, 0.6899]], "relaxed_in": "r²SCAN+U+rVV10 (U = 1.7 eV on Mn and 1.4 eV on Ti)", "before_relaxation": {"source": "a calculated one from the Alexandria database", "space_group": "P312", "cell": {"a": 6.937, "c": 8.166}, "sites": [["Cs", "1a", 0, 0, 0], ["Mn", "1d", "1/3", "2/3", 0.5], ["Ti", "1f", "2/3", "1/3", 0.5], ["Br", "6l", 0.3817, 0.0095, 0.685]]}}, "values": {"formation_energy_eV_per_atom": -1.501, "energy_above_hull_meV_per_atom": 53, "band_gap_eV": 1.67, "gap_is_direct": true, "least_direct_gap_eV": 1.67, "density_g_per_cm3": 3.65, "volume_Å3_per_atom": 36.17, "magnetic_order": "ferromagnetic", "kind_of_order_is_decided_in_this_method": false, "net_moment_μB_per_formula_unit": 6.0, "dimensions_of_bonding": 3, "is_polar": false, "nearest_neighbours_Å": {"Ti–Br": 2.59, "Mn–Br": 2.66, "Cs–Br": 3.56}, "neighbours": {"Cs": "6 Br (4 at 3.56 and 2 at 3.57 Å)", "Mn": "6 Br (2 at 2.66 and 4 at 2.69 Å) [MnBr₆ octahedron, angles 81 to 98°]", "Ti": "6 Br (2 at 2.59, 2 at 2.60 and 2 at 2.62 Å) [TiBr₆ octahedron, angles 85 to 96°]", "Br1": "1 Ti at 2.60 Å, 1 Mn at 2.69 Å (Ti–Br–Mn 97°) and 1 Cs at 3.56 Å", "Br2": "1 Ti at 2.59 Å, 1 Mn at 2.69 Å (Ti–Br–Mn 96°) and 1 Cs at 3.57 Å", "Br3": "1 Ti at 2.62 Å, 1 Mn at 2.66 Å (Ti–Br–Mn 96°) and 1 Cs at 3.56 Å"}, "shortest_distances_of_other_pairs_Å": {"Mn–Ti": 3.92}, "lowest_mixture_of_other_formulas": [{"formula": "Cs3Ti2Br9", "space_group": "Cmc2_1", "share_of_atoms": 0.389, "formation_energy_eV_per_atom": -1.778, "structure_is_by_analogy": true}, {"formula": "MnBr2", "space_group": "P-3m1", "share_of_atoms": 0.333, "formation_energy_eV_per_atom": -1.259, "structure_is_from": "the Materials Project"}, {"formula": "CsTi2Br7", "space_group": "P2_1/m", "share_of_atoms": 0.278, "formation_energy_eV_per_atom": -1.596, "structure_is_by_analogy": true}], "energy_above_that_mixture_meV_per_atom": 53}, "notes_on_the_results": {"notes": ["The crystal's relaxation began in space group P312 with 9 atoms in the primitive cell, and didn't keep that symmetry.", "Through its 6 Br, Mn shares edges with 3 Ti. Through its 6 Br, Ti shares edges with 3 Mn. That count leaves out Cs.", "The magnetic order is undecided, since the lowest states are too close to rank with confidence.", "Occupations of the d shells' natural orbitals, out of 1 for each spin, with U = 1.7 eV on Mn and 1.4 eV on Ti: Mn, majority 1.00 × 5 and minority 0.10 × 2, 0.02 × 3; Ti, majority 0.99, 0.29, 0.25, 0.10 × 2 and minority 0.24, 0.23, 0.08 × 2, 0.06.", "The electrons with a U may settle in several states, and this is the lowest that a search found in this cell. The orbitals with a U have less symmetry than the starting structure, and the atoms were free to follow.", "The band gap is direct, at the zone-boundary point k = (0.5, 0.5, −0.5). Both edges of the gap belong to the majority spin. Here k is in the reciprocal axes of the conventional cell."]}, "run_times": {"relaxation_and_ground_state": ["The learned potential PET-OMat, first guess at the structure, which DFT may not use (9 atoms): 8 s on 4 vCPUs (AMD EPYC).", "r²SCAN+U+rVV10 single point, 21 runs (spin-polarised): from 9 s (9 atoms, 16 k-points, light settings) to 56 s (9 atoms, 36 k-points) on 4 vCPUs, summing to 8.5 min.", "r²SCAN+U+rVV10 single point, 8 runs (spin-polarised, light settings): from 9 s (18 atoms, 12 k-points) to 78 s (36 atoms, 12 k-points) on 16 vCPUs, summing to 3.6 min.", "r²SCAN+U+rVV10 search for the lowest filling of the orbitals, 3 runs (9 atoms, 12 k-points, spin-polarised, light settings): 19 s to 2.8 min each on 4 vCPUs (AMD EPYC), summing to 5.1 min.", "r²SCAN+U+rVV10 relaxation, 5 runs (spin-polarised): from 14 s (9 atoms, 32 k-points, 2 steps) to 91 s (9 atoms, 36 k-points, 9 steps) on 16 vCPUs, summing to 3.2 min.", "r²SCAN+U+rVV10 single point with band energies, 2 runs (9 atoms, 128 k-points, spin-polarised): 29 s (bands at 43 k-points) and 40 s (bands at 77 k-points) on 16 vCPUs (Intel Xeon).", "Together these used 3.0 vCPU-hours."]}}